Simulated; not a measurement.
{"material": "amorphous Ti₄₆Nb₃₂Ta₂₂ oxide", "nominal_atomic_percent": {"Nb": 9.79, "O": 69.42, "Ta": 6.73, "Ti": 14.07}, "how_its_cells_were_made": "The learned potential PET-MAD-S 1.6 cooled 6 melts of about 99 atoms (starting temperature 3300 to 3900 K) at 72 to 85 K/ps, with its pressure corrected to DFT's, to 45% of their starting temperature, and then to 300 K in a few ps. VASP, in r²SCAN+rVV10 without spin, then relaxed each glass's atoms and volume at 0 K. Springs kept the hot anions from pairing. So fast a quench leaves more disorder than a real glass has, and the composition may really crystallise or unmix.", "cell": "Number 6 of 6. One cell's values scatter about the glass's.", "atoms_in_the_cell": {"Nb": 9, "O": 68, "Ta": 7, "Ti": 14}, "structure": {"method": "A learned potential's quench, last relaxed in r²SCAN+rVV10 by our DFT code.", "cubic_cell_side_angstrom": 10.9, "positions_angstrom": {"Nb": [[7.44, 10.53, 7.79], [4.55, 4.99, 0.15], [10.39, 0.26, 1.26], [9.99, 4.14, 7.65], [0.6, 3.78, 2.26], [1.26, 8.71, 6.3], [9.99, 1.02, 5.76], [4.87, 10.8, 4.21], [4.45, 3.01, 3.1]], "O": [[7.79, 5.38, 3.88], [4.05, 1.16, 2.82], [0.81, 10.79, 6.66], [1.54, 3.67, 0.62], [10.42, 7.67, 10.65], [8.08, 6.8, 9.84], [2.12, 5.47, 2.46], [10.83, 5.5, 1.29], [2.14, 2.8, 3.04], [5.39, 9.16, 3.65], [3.66, 9.36, 1.62], [2.9, 7.53, 3.93], [9.69, 6.01, 8.3], [8.72, 9.03, 8.72], [1.54, 2.05, 9.12], [8.23, 3.54, 8.23], [10.01, 7.0, 3.59], [3.77, 4.44, 4.17], [8.49, 6.85, 6.08], [1.27, 8.15, 1.72], [5.72, 0.23, 0.45], [2.88, 10.54, 4.36], [0.96, 4.36, 7.81], [5.91, 5.15, 9.77], [5.76, 10.23, 8.71], [9.47, 4.57, 5.93], [6.08, 5.51, 1.48], [3.34, 0.59, 7.68], [8.05, 0.65, 9.24], [0.64, 4.71, 4.17], [1.11, 5.89, 10.04], [4.34, 3.5, 1.28], [7.94, 7.89, 1.71], [1.06, 6.89, 5.74], [0.82, 9.11, 4.42], [3.38, 4.3, 9.71], [4.65, 3.48, 7.6], [10.54, 2.18, 7.14], [5.77, 6.81, 5.22], [8.44, 5.33, 0.78], [8.94, 10.54, 6.45], [10.88, 10.49, 10.47], [10.31, 4.01, 9.82], [0.3, 1.1, 4.32], [7.87, 8.86, 4.42], [6.82, 1.2, 6.83], [6.96, 8.63, 7.09], [6.82, 5.87, 7.62], [10.79, 2.06, 1.72], [6.61, 3.9, 6.1], [3.47, 6.5, 0.4], [5.18, 10.05, 6.01], [9.51, 4.0, 2.86], [9.86, 9.9, 2.52], [0.41, 8.52, 7.99], [5.75, 8.03, 0.02], [3.48, 9.45, 9.58], [8.65, 2.07, 5.02], [3.03, 5.3, 6.2], [6.3, 3.31, 3.3], [2.25, 2.51, 6.14], [6.56, 0.72, 4.07], [1.42, 10.8, 2.15], [7.43, 2.86, 1.03], [6.19, 2.54, 9.58], [3.01, 8.75, 6.83], [8.62, 0.59, 0.83], [4.72, 2.19, 5.07]], "Ta": [[7.09, 1.38, 10.77], [2.25, 5.86, 4.57], [1.54, 3.89, 9.61], [4.65, 9.53, 0.13], [1.59, 6.5, 0.96], [9.81, 5.82, 10.35], [6.38, 3.96, 8.26]], "Ti": [[2.11, 9.03, 3.13], [10.38, 9.03, 9.46], [1.92, 1.0, 3.45], [6.79, 2.14, 5.26], [9.69, 5.34, 4.22], [3.72, 3.57, 6.07], [7.09, 6.83, 0.54], [6.29, 8.54, 5.26], [8.09, 7.23, 7.85], [7.65, 4.26, 2.16], [8.97, 8.41, 3.09], [7.11, 5.67, 5.63], [1.68, 1.35, 7.43], [4.12, 9.95, 7.84]]}}, "density": {"method": "The volume that VASP's r²SCAN+rVV10 gave after the learned potential's quench.", "known_error": "It was 4% from the measured density (root mean square) in 45 oxide glasses and dense films.", "g_per_cm3": 4.95}, "thermal_conductivity": {"method": "Calculated by the harmonic theory of Allen and Feldman, in r²SCAN+rVV10 without spin, by our plane-wave PAW DFT code. That relaxed the cell's atoms again at its volume, to 0.003 eV/Å, and found its force constants by perturbation theory, at 500 eV and Γ. They were interpolated to 4×4×4 wavevectors, with the long-ranged forces of the Born charges. A mode's diffusivity sums its couplings to the others by the heat flux, and we gave that sum's delta function a Gaussian's standard deviation of 1.2 meV, which is four spacings of the lower half of the modes. The modes have Bose–Einstein statistics, and the structure is frozen at every temperature. Anharmonicity, the long free paths of sound waves, any electrons' heat and a film's interfaces are left out.", "known_error": "It usually reads low, and it failed its check on films. For about 55 bulk oxide glasses at room temperature, it gave a median 0.8 of the measured value, and 0.65 to 1.1 for eight in ten. About a quarter of those were measured as diffusivities, which we multiplied by our own heat capacities. For 19 oxide and nitride films the median was 0.8 too, but that range was 0.5 to 1.6, and it predicted the changes between one laboratory's films no better than assuming none. In–Zn and In–Ga–Zn oxides read 0.45 to 0.75, and no oxide of Hf or Zr could be checked. Other temperatures are nearly unchecked, and the cold values can be much lower still, as Si₃N₄'s was at 100 K.", "at_300_k_w_per_m_k": 0.797, "along_x_y_and_z_at_300_k_w_per_m_k": [0.77, 0.837, 0.782], "by_temperature_w_per_m_k": {"100 K": 0.389, "150 K": 0.544, "200 K": 0.656, "250 K": 0.737, "300 K": 0.797, "400 K": 0.874, "500 K": 0.919, "600 K": 0.947}}, "dielectric_response": {"method": "Perturbation theory in r²SCAN+rVV10 by our DFT code, on a shifted 2×2×2 mesh, with the ions' part from the harmonic modes at Γ. One soft mode can dominate that part in a cell.", "known_error": "These weren't themselves checked against measurements. In 356 oxide cells both constants were a median 2% above those of a method in VASP, whose static constant erred by about 25% against measured oxides. That one was 1.6 to 1.8 times too high for five of nine films with much La or Zr, and only 0.4 to 0.6 of the four highest measured constants, those of Nb₂O₅, SrTa₂O₆, LaLuO₃ and a bismuth borate.", "electronic_dielectric_constant": 4.83, "static_dielectric_constant": 24.9, "mean_born_charges_e": {"Nb": 6.5, "O": -2.59, "Ta": 6.29, "Ti": 5.24}}, "run_times": ["r²SCAN+rVV10 relaxation, perturbation theory with a field and Allen–Feldman sums in our DFT code (98 atoms): 556 s on 16 vCPUs (AMD EPYC)."]}